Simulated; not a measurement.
{"formula": "Fr3ICl2", "space_group": "P-3m1", "property": "refractive index and optical absorption", "method": {"name": "r²SCAN+rVV10 by independent particles, moved to HSE06's gap, without excitons, local fields, phonons or spin–orbit coupling", "program": "dft", "known_error": "In our tests on 54 crystals with direct gaps over 1.2 eV, it missed the refractive index measured below the gap by 3% on average, while Abbe numbers were about a quarter too high, and absorption near the edge was often only half the measured."}, "notes": ["If p, d or f levels of I form a band edge, spin–orbit coupling mixes them, which can shrink the spread between polarisations.", "The onsets rest on HSE06's gap, which is too narrow in such halides, and leave out excitons, which lower a real edge and so take back part of that error. In our tests on five, that gap lay from 1.5 eV under the measured edge of absorption to 0.3 above it.", "The remaining notes are on the crystal's structure and ground state.", "Nearly all the compounds of Fr from which the hull is built are copies of like elements' compounds, so a missing competing phase is likelier than usual.", "The gap of a halide in r²SCAN+rVV10 is typically 25 to 35% too narrow, by our tests.", "With spin–orbit coupling a gap in r²SCAN+rVV10 is usually too narrow, so it needn't be nearer the real one than the gap without."], "caution": "Some of these results are doubtful; see the notes after them.", "structure": {"cell": {"a": 5.174, "c": 12.604}, "sites": [["Fr", "1a", 0, 0, 0], ["Fr", "2d", "1/3", "2/3", 0.3052], ["I", "1b", 0, 0, 0.5], ["Cl", "2d", "1/3", "2/3", 0.8476]], "relaxed_in": "r²SCAN+rVV10", "starting_structure": "a guess, made by putting other elements into another crystal's structure, with its cell estimated from like compounds, by learned potentials and a fit to DFT's volumes"}, "values": {"refractive_index_at_long_wavelengths": 1.67, "electronic_permittivity": 2.79, "refractive_index_at_589_nm": 1.7, "refractive_index_at_589_nm_by_polarisation": {"across c": 1.7, "along c": 1.71}, "birefringence_at_long_wavelengths": 0.008, "birefringence_at_589_nm": 0.01, "abbe_number": 34, "onset_of_direct_absorption_at_1_per_μm_eV": 4.64, "onset_above_band_gap_eV": 0.1, "onset_of_direct_absorption_at_10_per_μm_eV": 5.71, "direct_absorption_at_589_nm_per_μm": 0, "efficiency_of_an_ideal_solar_cell_0.5_μm_thick_by_direct_absorption_percent": 0.0}, "ground_state": {"method": "r²SCAN+rVV10", "program": "dft", "energy_above_hull_meV_per_atom": 57, "magnetic_order": "none"}, "notes_on_the_results": {"notes": ["Every transition is moved up by 0.59 eV, which makes the least direct gap 4.54 eV, as in HSE06. That is also its band gap.", "The transition across r²SCAN+rVV10's least direct gap, at Γ, is allowed: its Kane energy 2|p|²/m is 1.80 eV, as a mean over polarisations (2.7 across c and 0.00 along c). That is summed over the 2 transitions within about 0.03 eV of the lowest.", "Some polarisation reaches 1 per μm at 4.59 eV, and at 4.95 eV all of them do, a spread of 0.36 eV. By axis, it is first reached at 4.59 eV across c and 4.95 eV along c.", "Up to 12 eV, the mean ε₂, smoothed by 0.1 eV, has peaks of 2.5 at 7.2 eV and 4.0 at 8.8 eV.", "Spin–orbit coupling, which is left out, narrows the least direct gap by 0.34 eV, and may move the onsets by as much.", "The remaining notes are on the crystal's structure and ground state.", "Started from a learned potential's guess instead, DFT relaxes the crystal into another form, with space group P-3m1 and 41.28 Å³ per atom, which is 22 meV per atom lower, and which the energy above the hull doesn't count."]}, "run_times": {"this_property": ["HSE06 single point with band energies (6 atoms, 36 k-points, bands at 3 k-points): 12 s on 16 vCPUs (AMD EPYC).", "r²SCAN+rVV10 single point with independent-particle optics, 2 runs (6 atoms, 72 k-points): 30 s (1 k-point for the optics, 22 empty bands) and 5.4 min (48 empty bands, k·p interpolation between the k-points) on 4 vCPUs (Intel Xeon).", "Together these used 27 vCPU-minutes."]}}